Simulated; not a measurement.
{"formula": "LaFe2Ga8", "space_group": "Pbam", "property": "relaxed structure and formation energy", "method": {"name": "r²SCAN", "program": "dft", "known_error": "On magnetic metals in our tests, it missed measured formation enthalpies by 0.08 eV per atom and volumes by 2% on average. Its competing phases and elements may have used any of our builds. Put on one zero, their energies agreed within 0.13 meV per atom in nine of ten, but about one magnetic run in fifty ended in another state."}, "notes": ["A learned potential took the relaxation's first steps, and DFT finished it. No distortion of lower symmetry was looked for, except any that an order of spins or orbitals brings, so the crystal may be unstable against one.", "The hull is built from a list of measured and predicted phases of these elements, in the same method. Most of those were relaxed by a learned potential and then loosely by DFT, which in a few left the potential's cell as it was.", "In our tests the cohesive energies of 22 transition metals missed by 0.4 eV per atom on average, and a compound carries its elements' errors in proportion.", "The states at the Fermi level are averaged over about 0.1 eV.", "A label such as Fe1 counts that element's sites, in the structure's order.", "The formation energy is relative to double hcp La, ferromagnetic bcc Fe and α-Ga.", "Our list of phases has no other structure of this formula, so none was compared.", "r²SCAN puts the magnetic metals Cr, Fe and Co too low in energy beside many of their compounds, so one that has been made can seem unstable, most of all where that element is among its competing phases. In our tests, the formation energies of CoSb, Co₂P, Zr₂Co, HfCo₂, FeGe, FeSi and Cr₃Si lay about 0.1 to 0.2 eV per atom above measured ones, but those of Pt's alloys with Cr or Fe (CrPt₃, FePt, FePt₃ and Fe₃Pt) lay about as far below.", "r²SCAN can give a metal moments that are too large, or that the real one lacks, and can choose the wrong order."], "values": {"formation_energy_eV_per_atom": -0.302, "energy_above_hull_meV_per_atom": 14, "cohesive_energy_eV_per_atom": 3.57, "band_gap_eV": 0.0, "states_at_fermi_level_per_eV_per_atom": 0.21, "unenhanced_sommerfeld_coefficient_mJ_per_K2_per_mol_of_atoms": 0.5, "density_g_per_cm3": 7.34, "volume_Å3_per_atom": 16.63, "magnetic_order": "antiferromagnetic", "kind_of_order_is_decided_in_this_method": true, "net_moment_μB_per_formula_unit": 0.0, "dimensions_of_bonding": 3, "is_polar": false, "nearest_neighbours_Å": {"Fe–Ga": 2.33, "Ga–Ga": 2.65, "La–Ga": 3.15}, "neighbours": {"La": "13 Ga at 3.15 to 3.33 Å", "Fe1": "9 Ga at 2.38 to 2.67 Å and 1 Fe at 2.58 Å", "Fe2": "9 Ga at 2.33 to 2.63 Å", "Ga1 and Ga3": "2 Fe at 2.33 to 2.38 Å (178 to 180° apart), 8 Ga at 2.82 to 2.95 Å and 2 La at 3.21 to 3.33 Å [distorted cuboctahedron]", "Ga2": "4 Fe at 2.43 Å and 8 Ga (4 at 2.65 and 4 at 3.01 Å)", "Ga4": "3 Fe (1 at 2.39, 1 at 2.55 and 1 at 2.56 Å) and 10 Ga at 2.99 to 3.16 Å", "Ga5, Ga8 and Ga9": "2 Fe at 2.56 to 2.63 Å, 8 Ga at 2.65 to 3.08 Å and 2 La at 3.15 to 3.22 Å", "Ga6 and Ga7": "8 Ga at 2.65 to 3.16 Å, 2 Fe at 2.66 to 2.67 Å and 2 La at 3.16 Å"}, "shortest_distances_of_other_pairs_Å": {"La–Fe": 3.96}, "lowest_mixture_of_other_formulas": [{"formula": "La2FeGa10", "space_group": "I4/mmm", "share_of_atoms": 0.591, "formation_energy_eV_per_atom": -0.459, "structure_is_by_analogy": true}, {"formula": "FeGa3", "space_group": "P4_2/mnm", "share_of_atoms": 0.218, "formation_energy_eV_per_atom": -0.103, "structure_is_from": "the Materials Project"}, {"formula": "Fe3Ga4", "space_group": "C2/m", "share_of_atoms": 0.191, "formation_energy_eV_per_atom": -0.113, "structure_is_from": "the Materials Project"}], "energy_above_that_mixture_meV_per_atom": 14}, "structure": {"cell": {"a": 12.462, "b": 14.273, "c": 4.115}, "sites": [["La", "4g", 0.1589, 0.1806, 0], ["Fe", "4g", 0.0311, 0.5863, 0], ["Fe", "4g", 0.1492, 0.9014, 0], ["Ga", "2a", 0, 0, 0], ["Ga", "2d", 0, 0.5, 0.5], ["Ga", "4g", 0.0942, 0.7437, 0], ["Ga", "4g", 0.1683, 0.4529, 0], ["Ga", "4h", 0.0241, 0.867, 0.5], ["Ga", "4h", 0.0506, 0.3196, 0.5], ["Ga", "4h", 0.1619, 0.6203, 0.5], ["Ga", "4h", 0.1692, 0.0074, 0.5], ["Ga", "4h", 0.2353, 0.8262, 0.5]], "relaxed_in": "r²SCAN", "before_relaxation": {"source": "a calculated one from the Materials Project", "space_group": "Pbam", "cell": {"a": 12.595, "b": 14.272, "c": 4.023}, "sites": [["La", "4g", 0.158, 0.1813, 0], ["Fe", "4g", 0.0343, 0.5912, 0], ["Fe", "4g", 0.1529, 0.9034, 0], ["Ga", "2a", 0, 0, 0], ["Ga", "2d", 0, 0.5, 0.5], ["Ga", "4g", 0.0982, 0.7456, 0], ["Ga", "4g", 0.1631, 0.4541, 0], ["Ga", "4h", 0.0247, 0.8662, 0.5], ["Ga", "4h", 0.0491, 0.3182, 0.5], ["Ga", "4h", 0.1639, 0.621, 0.5], ["Ga", "4h", 0.1684, 0.01, 0.5], ["Ga", "4h", 0.2393, 0.8258, 0.5]]}}, "notes_on_the_results": {"notes": ["The relaxed crystal is itself among the listed phases, one from the Materials Project, and the Materials Project or the COD lists a sample in its space group."]}, "run_times": {"relaxation_and_ground_state": ["The learned potential PET-OMat, first guess at the structure, which DFT may not use (44 atoms): 9 s on 4 vCPUs (AMD EPYC).", "r²SCAN single point, 51 runs: from 20 s (44 atoms, 84 k-points, light settings) to 13 min (44 atoms, 84 k-points, spin-polarised, light settings) on 16 vCPUs, summing to 2.8 h.", "r²SCAN relaxation, 4 runs (spin-polarised): from 2.1 min (88 atoms, 45 k-points, 5 steps) to 3.9 min (44 atoms, 60 k-points, 7 steps) on 16 vCPUs (AMD EPYC), summing to 11 min.", "r²SCAN single point, 2 runs (44 atoms, 84 k-points, spin-polarised, light settings): 11 to 13 min each on 16 vCPUs (AMD EPYC).", "r²SCAN single point (44 atoms, 84 k-points, spin-polarised, light settings): 32 min on 32 vCPUs (Intel Xeon).", "r²SCAN single point, with its SCF unconverged (44 atoms, 84 k-points, spin-polarised, light settings): 30 min on 16 vCPUs (AMD EPYC).", "r²SCAN single point with band energies (88 atoms, 60 k-points, bands at 54 k-points, spin-polarised): 6.1 min on 16 vCPUs (AMD EPYC).", "Together these used 81 vCPU-hours."]}}